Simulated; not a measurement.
{"formula": "PdH", "space_group": "Fm-3m", "property": "stiffness", "units": {"bulk modulus": "GPa", "isotropic shear modulus": "GPa", "isotropic Young's modulus": "GPa", "elastic constant C₁₁": "GPa", "elastic constant C₁₂": "GPa", "elastic constant C₁₃": "GPa", "elastic constant C₃₃": "GPa", "elastic constant C₄₄": "GPa", "elastic constant C₆₆": "GPa"}, "notes": ["The starting structure is a measured one from the Crystallography Open Database, with 2 atoms in the primitive cell.", "A method without structure_from relaxed the crystal itself. Its time sums all of its runs on this crystal, with any search of magnetic orders. A method with structure_from starts from that ground state, whose runs its time leaves out, and so does one with relaxed_again_from, which then relaxes the crystal by its own method. Runs on elements and free atoms, which many crystals share, are mostly left out too. Machines differ, so like runs' times can differ severalfold. K-points are counted before symmetry."], "notes_on_several_methods": [{"methods": ["B3LYP", "PBE0", "r²SCAN0", "r²SCANh"], "note": "With unscreened exchange a metal's shear constants may be further off."}, {"methods": ["B3LYP", "HSE06", "HSE06+D3", "HSEsol", "PBE0", "r²SCAN0", "r²SCANh"], "note": "Those differ slightly, which adds to the error of any difference between the runs, and can by itself fail a check."}], "caution": "Some of these results are doubtful; see the notes after them.", "calculated": {"the local density approximation": [{"method": "LDA", "program": "our DFT code", "structure_from": "LDA", "calculation": "small strains", "values": {"bulk modulus": 220, "isotropic shear modulus": 47.8, "isotropic Young's modulus": 134, "isotropic Poisson's ratio": 0.399, "elastic constant C₁₁": 260, "elastic constant C₁₂": 200, "elastic constant C₁₃": 200, "elastic constant C₃₃": 260, "elastic constant C₄₄": 65.2, "elastic constant C₆₆": 65.2}, "vCPU_hours": 0.049, "longest_run": "Our DFT code, LDA relaxation in a fixed cell for the elastic constants (2 atoms, 29×29×29 k-mesh, 1 step): 6 s on 16 vCPUs (Intel Xeon)"}], "GGAs": [{"method": "AM05", "program": "VASP 6.6.1", "structure_from": "AM05", "calculation": "small strains", "values": {"bulk modulus": 204, "isotropic shear modulus": 49.8, "isotropic Young's modulus": 138, "isotropic Poisson's ratio": 0.387, "elastic constant C₁₁": 246, "elastic constant C₁₂": 182, "elastic constant C₁₃": 182, "elastic constant C₃₃": 246, "elastic constant C₄₄": 67.0, "elastic constant C₆₆": 67.0}}, {"method": "BLYP", "program": "our DFT code", "structure_from": "BLYP", "calculation": "small strains", "qualified_as": {"elastic constant C₁₁": "from a calculation that gave no moduli", "elastic constant C₁₂": "from a calculation that gave no moduli", "elastic constant C₁₃": "from a calculation that gave no moduli", "elastic constant C₃₃": "from a calculation that gave no moduli", "elastic constant C₄₄": "from a calculation that gave no moduli", "elastic constant C₆₆": "from a calculation that gave no moduli"}, "values": {"elastic constant C₁₁": 141, "elastic constant C₁₂": 146, "elastic constant C₁₃": 146, "elastic constant C₃₃": 141, "elastic constant C₄₄": 47.8, "elastic constant C₆₆": 47.8}, "vCPU_hours": 0.018, "longest_run": "Our DFT code, BLYP relaxation in a fixed cell for the elastic constants (2 atoms, 27×27×27 k-mesh, 1 step): 2 s on 16 vCPUs (AMD EPYC)", "notes_on_the_results": {"notes": ["The crystal is mechanically unstable, and has no moduli: a strain in the proportions ε₁ = ε₂ = −0.5, ε₃ = 1 lowers its energy."]}}, {"method": "PBE", "program": "our DFT code", "structure_from": "PBE", "calculation": "small strains", "values": {"bulk modulus": 175, "isotropic shear modulus": 37.4, "isotropic Young's modulus": 105, "isotropic Poisson's ratio": 0.4, "elastic constant C₁₁": 199, "elastic constant C₁₂": 163, "elastic constant C₁₃": 163, "elastic constant C₃₃": 199, "elastic constant C₄₄": 60.2, "elastic constant C₆₆": 60.2}, "vCPU_hours": 0.049, "longest_run": "Our DFT code, PBE relaxation in a fixed cell for the elastic constants (2 atoms, 28×28×28 k-mesh, 1 step): 8 s on 16 vCPUs (AMD EPYC)"}, {"method": "PBEsol", "program": "our DFT code", "structure_from": "PBEsol", "calculation": "small strains", "values": {"bulk modulus": 203, "isotropic shear modulus": 46.4, "isotropic Young's modulus": 129, "isotropic Poisson's ratio": 0.394, "elastic constant C₁₁": 241, "elastic constant C₁₂": 185, "elastic constant C₁₃": 185, "elastic constant C₃₃": 241, "elastic constant C₄₄": 64.9, "elastic constant C₆₆": 64.9}, "vCPU_hours": 0.031, "longest_run": "Our DFT code, PBEsol relaxation in a fixed cell for the elastic constants (2 atoms, 28×28×28 k-mesh, 1 step): 4 s on 16 vCPUs (AMD EPYC)"}, {"method": "revPBE", "program": "our DFT code", "structure_from": "revPBE", "calculation": "small strains", "values": {"bulk modulus": 164, "isotropic shear modulus": 34.7, "isotropic Young's modulus": 97.2, "isotropic Poisson's ratio": 0.401, "elastic constant C₁₁": 184, "elastic constant C₁₂": 153, "elastic constant C₁₃": 153, "elastic constant C₃₃": 184, "elastic constant C₄₄": 58.9, "elastic constant C₆₆": 58.9}, "vCPU_hours": 0.022, "longest_run": "Our DFT code, revPBE relaxation in a fixed cell for the elastic constants (2 atoms, 28×28×28 k-mesh, 1 step): 3 s on 16 vCPUs (AMD EPYC)"}, {"method": "RPBE", "program": "our DFT code", "structure_from": "RPBE", "calculation": "small strains", "values": {"bulk modulus": 159, "isotropic shear modulus": 33.7, "isotropic Young's modulus": 94.3, "isotropic Poisson's ratio": 0.401, "elastic constant C₁₁": 179, "elastic constant C₁₂": 150, "elastic constant C₁₃": 150, "elastic constant C₃₃": 179, "elastic constant C₄₄": 58.4, "elastic constant C₆₆": 58.4}, "vCPU_hours": 0.027, "longest_run": "Our DFT code, RPBE relaxation in a fixed cell for the elastic constants (2 atoms, 28×28×28 k-mesh, 1 step): 3 s on 16 vCPUs (AMD EPYC)"}], "GGAs with dispersion forces": [{"method": "BEEF-vdW", "program": "VASP 6.6.1", "structure_from": "BEEF-vdW", "calculation": "small strains", "values": {"bulk modulus": 158, "isotropic shear modulus": 36.0, "isotropic Young's modulus": 100, "isotropic Poisson's ratio": 0.394, "elastic constant C₁₁": 180, "elastic constant C₁₂": 147, "elastic constant C₁₃": 147, "elastic constant C₃₃": 180, "elastic constant C₄₄": 60.4, "elastic constant C₆₆": 60.4}}, {"method": "optB86b-vdW", "program": "VASP 6.6.1", "structure_from": "optB86b-vdW", "calculation": "small strains", "values": {"bulk modulus": 187, "isotropic shear modulus": 40.0, "isotropic Young's modulus": 112, "isotropic Poisson's ratio": 0.4, "elastic constant C₁₁": 215, "elastic constant C₁₂": 173, "elastic constant C₁₃": 173, "elastic constant C₃₃": 215, "elastic constant C₄₄": 60.9, "elastic constant C₆₆": 60.9}}, {"method": "optB88-vdW", "program": "VASP 6.6.1", "structure_from": "optB88-vdW", "calculation": "small strains", "values": {"bulk modulus": 174, "isotropic shear modulus": 31.3, "isotropic Young's modulus": 88.7, "isotropic Poisson's ratio": 0.415, "elastic constant C₁₁": 191, "elastic constant C₁₂": 166, "elastic constant C₁₃": 166, "elastic constant C₃₃": 191, "elastic constant C₄₄": 56.5, "elastic constant C₆₆": 56.5}}, {"method": "PBE+D3", "program": "our DFT code", "structure_from": "PBE+D3", "calculation": "small strains", "values": {"bulk modulus": 192, "isotropic shear modulus": 47.4, "isotropic Young's modulus": 131, "isotropic Poisson's ratio": 0.386, "elastic constant C₁₁": 229, "elastic constant C₁₂": 173, "elastic constant C₁₃": 173, "elastic constant C₃₃": 229, "elastic constant C₄₄": 67.5, "elastic constant C₆₆": 67.5}, "vCPU_hours": 0.022, "longest_run": "Our DFT code, PBE+D3 relaxation in a fixed cell for the elastic constants (2 atoms, 28×28×28 k-mesh, 1 step): 3 s on 16 vCPUs (AMD EPYC)"}, {"method": "rev-vdW-DF2", "program": "VASP 6.6.1", "structure_from": "rev-vdW-DF2", "calculation": "small strains", "values": {"bulk modulus": 185, "isotropic shear modulus": 38.8, "isotropic Young's modulus": 109, "isotropic Poisson's ratio": 0.402, "elastic constant C₁₁": 211, "elastic constant C₁₂": 171, "elastic constant C₁₃": 171, "elastic constant C₃₃": 211, "elastic constant C₄₄": 60.1, "elastic constant C₆₆": 60.1}}, {"method": "revPBE+D3", "program": "our DFT code", "structure_from": "revPBE+D3", "calculation": "small strains", "values": {"bulk modulus": 200, "isotropic shear modulus": 54.1, "isotropic Young's modulus": 149, "isotropic Poisson's ratio": 0.376, "elastic constant C₁₁": 246, "elastic constant C₁₂": 177, "elastic constant C₁₃": 177, "elastic constant C₃₃": 246, "elastic constant C₄₄": 73.0, "elastic constant C₆₆": 73.0}, "vCPU_hours": 0.027, "longest_run": "Our DFT code, revPBE+D3 relaxation in a fixed cell for the elastic constants (2 atoms, 28×28×28 k-mesh, 1 step): 3 s on 16 vCPUs (AMD EPYC)"}, {"method": "rVV10", "program": "VASP 6.6.1", "structure_from": "rVV10", "calculation": "small strains", "values": {"bulk modulus": 166, "isotropic shear modulus": 32.8, "isotropic Young's modulus": 92.4, "isotropic Poisson's ratio": 0.407, "elastic constant C₁₁": 185, "elastic constant C₁₂": 156, "elastic constant C₁₃": 156, "elastic constant C₃₃": 185, "elastic constant C₄₄": 56.6, "elastic constant C₆₆": 56.6}}, {"method": "vdW-DF-cx", "program": "VASP 6.6.1", "structure_from": "vdW-DF-cx", "calculation": "small strains", "values": {"bulk modulus": 197, "isotropic shear modulus": 44.3, "isotropic Young's modulus": 124, "isotropic Poisson's ratio": 0.395, "elastic constant C₁₁": 232, "elastic constant C₁₂": 180, "elastic constant C₁₃": 180, "elastic constant C₃₃": 232, "elastic constant C₄₄": 63.1, "elastic constant C₆₆": 63.1}}, {"method": "vdW-DF2", "program": "VASP 6.6.1", "structure_from": "vdW-DF2", "calculation": "small strains", "qualified_as": {"elastic constant C₁₁": "from a calculation that gave no moduli", "elastic constant C₁₂": "from a calculation that gave no moduli", "elastic constant C₁₃": "from a calculation that gave no moduli", "elastic constant C₃₃": "from a calculation that gave no moduli", "elastic constant C₄₄": "from a calculation that gave no moduli", "elastic constant C₆₆": "from a calculation that gave no moduli"}, "values": {"elastic constant C₁₁": 118, "elastic constant C₁₂": 129, "elastic constant C₁₃": 129, "elastic constant C₃₃": 118, "elastic constant C₄₄": 43.3, "elastic constant C₆₆": 43.3}, "notes_on_the_results": {"notes": ["The crystal is mechanically unstable, and has no moduli: a strain in the proportions ε₁ = ε₂ = −0.5, ε₃ = 1 lowers its energy."]}}, {"method": "vdW-DF3-opt2", "program": "VASP 6.6.1", "structure_from": "vdW-DF3-opt2", "calculation": "small strains", "values": {"bulk modulus": 187, "isotropic shear modulus": 39.4, "isotropic Young's modulus": 110, "isotropic Poisson's ratio": 0.402, "elastic constant C₁₁": 215, "elastic constant C₁₂": 173, "elastic constant C₁₃": 173, "elastic constant C₃₃": 215, "elastic constant C₄₄": 60.1, "elastic constant C₆₆": 60.1}}], "meta-GGAs": [{"method": "LAK", "program": "VASP 6.6.1", "structure_from": "LAK", "calculation": "small strains", "values": {"bulk modulus": 150, "isotropic shear modulus": 34.3, "isotropic Young's modulus": 95.6, "isotropic Poisson's ratio": 0.394, "elastic constant C₁₁": 168, "elastic constant C₁₂": 141, "elastic constant C₁₃": 141, "elastic constant C₃₃": 168, "elastic constant C₄₄": 62.6, "elastic constant C₆₆": 62.6}}, {"method": "MS2", "program": "VASP 6.6.1", "structure_from": "MS2", "calculation": "small strains", "values": {"bulk modulus": 199, "isotropic shear modulus": 45.1, "isotropic Young's modulus": 126, "isotropic Poisson's ratio": 0.395, "elastic constant C₁₁": 234, "elastic constant C₁₂": 181, "elastic constant C₁₃": 181, "elastic constant C₃₃": 234, "elastic constant C₄₄": 64.8, "elastic constant C₆₆": 64.8}}, {"method": "OFR2", "program": "VASP 6.6.1", "structure_from": "OFR2", "calculation": "small strains", "values": {"bulk modulus": 197, "isotropic shear modulus": 38.5, "isotropic Young's modulus": 109, "isotropic Poisson's ratio": 0.408, "elastic constant C₁₁": 222, "elastic constant C₁₂": 184, "elastic constant C₁₃": 184, "elastic constant C₃₃": 222, "elastic constant C₄₄": 61.2, "elastic constant C₆₆": 61.2}}, {"method": "revTPSS", "program": "VASP 6.6.1", "structure_from": "revTPSS", "calculation": "small strains", "values": {"bulk modulus": 201, "isotropic shear modulus": 51.6, "isotropic Young's modulus": 143, "isotropic Poisson's ratio": 0.381, "elastic constant C₁₁": 247, "elastic constant C₁₂": 178, "elastic constant C₁₃": 178, "elastic constant C₃₃": 247, "elastic constant C₄₄": 67.5, "elastic constant C₆₆": 67.5}}, {"method": "r²SCAN", "program": "our DFT code", "structure_from": "r²SCAN", "calculation": "small strains", "values": {"bulk modulus": 188, "isotropic shear modulus": 37.9, "isotropic Young's modulus": 107, "isotropic Poisson's ratio": 0.405, "elastic constant C₁₁": 211, "elastic constant C₁₂": 176, "elastic constant C₁₃": 176, "elastic constant C₃₃": 211, "elastic constant C₄₄": 63.7, "elastic constant C₆₆": 63.7}, "vCPU_hours": 0.058, "longest_run": "Our DFT code, r²SCAN relaxation in a fixed cell for the elastic constants (2 atoms, 28×28×28 k-mesh, 1 step): 7 s on 16 vCPUs (AMD EPYC)"}, {"method": "r²SCAN", "program": "VASP 6.6.1", "structure_from": "r²SCAN", "calculation": "small strains", "values": {"bulk modulus": 187, "isotropic shear modulus": 37.3, "isotropic Young's modulus": 105, "isotropic Poisson's ratio": 0.406, "elastic constant C₁₁": 209, "elastic constant C₁₂": 176, "elastic constant C₁₃": 176, "elastic constant C₃₃": 209, "elastic constant C₄₄": 63.3, "elastic constant C₆₆": 63.3}}, {"method": "r²SCAN+D3", "program": "our DFT code", "structure_from": "r²SCAN+D3", "calculation": "small strains", "values": {"bulk modulus": 196, "isotropic shear modulus": 43.2, "isotropic Young's modulus": 121, "isotropic Poisson's ratio": 0.397, "elastic constant C₁₁": 226, "elastic constant C₁₂": 182, "elastic constant C₁₃": 182, "elastic constant C₃₃": 226, "elastic constant C₄₄": 67.7, "elastic constant C₆₆": 67.7}, "vCPU_hours": 0.053, "longest_run": "Our DFT code, r²SCAN+D3 relaxation in a fixed cell for the elastic constants (2 atoms, 28×28×28 k-mesh, 1 step): 6 s on 16 vCPUs (AMD EPYC)"}, {"method": "r²SCAN+D4", "program": "our DFT code", "structure_from": "r²SCAN+D4", "calculation": "small strains", "values": {"bulk modulus": 202, "isotropic shear modulus": 49.3, "isotropic Young's modulus": 137, "isotropic Poisson's ratio": 0.387, "elastic constant C₁₁": 240, "elastic constant C₁₂": 183, "elastic constant C₁₃": 183, "elastic constant C₃₃": 240, "elastic constant C₄₄": 71.3, "elastic constant C₆₆": 71.3}, "vCPU_hours": 0.086, "longest_run": "Our DFT code, r²SCAN+D4 relaxation in a fixed cell for the elastic constants (2 atoms, 28×28×28 k-mesh, 1 step): 11 s on 16 vCPUs (Intel Xeon)"}, {"method": "r²SCAN+rVV10", "program": "our DFT code", "structure_from": "r²SCAN+rVV10", "calculation": "small strains", "values": {"bulk modulus": 196, "isotropic shear modulus": 41.9, "isotropic Young's modulus": 117, "isotropic Poisson's ratio": 0.4, "elastic constant C₁₁": 224, "elastic constant C₁₂": 182, "elastic constant C₁₃": 182, "elastic constant C₃₃": 224, "elastic constant C₄₄": 65.9, "elastic constant C₆₆": 65.9}, "vCPU_hours": 0.067, "longest_run": "Our DFT code, r²SCAN+rVV10 relaxation in a fixed cell for the elastic constants (2 atoms, 28×28×28 k-mesh, 1 step): 9 s on 16 vCPUs (AMD EPYC)"}, {"method": "SCAN", "program": "VASP 6.6.1", "structure_from": "SCAN", "calculation": "small strains", "values": {"bulk modulus": 195, "isotropic shear modulus": 39.0, "isotropic Young's modulus": 110, "isotropic Poisson's ratio": 0.406, "elastic constant C₁₁": 220, "elastic constant C₁₂": 183, "elastic constant C₁₃": 183, "elastic constant C₃₃": 220, "elastic constant C₄₄": 64.0, "elastic constant C₆₆": 64.0}}], "hybrid functionals": [{"method": "B3LYP", "program": "our DFT code", "structure_from": "B3LYP", "calculation": "small strains in a hybrid", "notes": ["Our DFT code strained the relaxed crystal in B3LYP. Its stresses are corrected for a coarse k-mesh by runs of r²SCAN."], "caution": "Some of these results are doubtful; see the notes after them.", "values": {"bulk modulus": 159, "isotropic shear modulus": 22.8, "isotropic Young's modulus": 65.2, "isotropic Poisson's ratio": 0.432, "elastic constant C₁₁": 163, "elastic constant C₁₂": 157, "elastic constant C₁₃": 157, "elastic constant C₃₃": 163, "elastic constant C₄₄": 63.2, "elastic constant C₆₆": 63.2}, "vCPU_hours": 1.5, "longest_run": "Our DFT code, B3LYP single point for the elastic constants (2 atoms, 15×15×15 k-mesh): 2.6 min on 16 vCPUs (AMD EPYC)", "notes_on_the_results": {"notes": ["With 3,375 k-points on the coarse mesh in place of 2,197, the bulk and shear moduli are 159 and 20.9 GPa, and single strains' stiffnesses move by up to 24%."]}}, {"method": "HSE06", "program": "our DFT code", "structure_from": "HSE06", "calculation": "small strains in HSE06", "notes": ["Our DFT code strained the relaxed crystal in HSE06. Its stresses are corrected for a coarse k-mesh by runs of r²SCAN."], "caution": "Some of these results are doubtful; see the notes after them.", "values": {"bulk modulus": 188, "isotropic shear modulus": 43.7, "isotropic Young's modulus": 122, "isotropic Poisson's ratio": 0.392, "elastic constant C₁₁": 217, "elastic constant C₁₂": 174, "elastic constant C₁₃": 174, "elastic constant C₃₃": 217, "elastic constant C₄₄": 70.1, "elastic constant C₆₆": 70.1}, "vCPU_hours": 1.8, "longest_run": "Our DFT code, HSE06 single point for the elastic constants (2 atoms, 16×16×16 k-mesh): 3.1 min on 16 vCPUs (AMD EPYC)", "notes_on_the_results": {"notes": ["With 4,096 k-points on the coarse mesh in place of 2,744, the bulk and shear moduli are 188 and 44.2 GPa, and single strains' stiffnesses move by up to 4%."]}}, {"method": "HSE06+D3", "program": "our DFT code", "structure_from": "HSE06+D3", "calculation": "small strains in HSE06", "notes": ["Our DFT code strained the relaxed crystal in HSE06+D3. Its stresses are corrected for a coarse k-mesh by runs of r²SCAN+rVV10."], "caution": "Some of these results are doubtful; see the notes after them.", "values": {"bulk modulus": 215, "isotropic shear modulus": 56.9, "isotropic Young's modulus": 157, "isotropic Poisson's ratio": 0.379, "elastic constant C₁₁": 260, "elastic constant C₁₂": 193, "elastic constant C₁₃": 193, "elastic constant C₃₃": 260, "elastic constant C₄₄": 80.9, "elastic constant C₆₆": 80.9}, "vCPU_hours": 1.3, "longest_run": "Our DFT code, HSE06+D3 relaxation in a fixed cell for the elastic constants (2 atoms, 14×14×14 k-mesh, 1 step): 92 s on 16 vCPUs (Intel Xeon)", "notes_on_the_results": {"notes": ["With 4,096 k-points on the coarse mesh in place of 2,744, the bulk and shear moduli are 215 and 57.1 GPa, and single strains' stiffnesses move by up to 2%."]}}, {"method": "HSEsol", "program": "our DFT code", "structure_from": "HSEsol", "calculation": "small strains in a hybrid", "notes": ["Our DFT code strained the relaxed crystal in HSEsol. Its stresses are corrected for a coarse k-mesh by runs of r²SCAN."], "caution": "Some of these results are doubtful; see the notes after them.", "values": {"bulk modulus": 209, "isotropic shear modulus": 49.9, "isotropic Young's modulus": 139, "isotropic Poisson's ratio": 0.389, "elastic constant C₁₁": 246, "elastic constant C₁₂": 190, "elastic constant C₁₃": 190, "elastic constant C₃₃": 246, "elastic constant C₄₄": 73.2, "elastic constant C₆₆": 73.2}, "vCPU_hours": 2.1, "longest_run": "Our DFT code, HSEsol single point for the elastic constants (2 atoms, 16×16×16 k-mesh): 2.6 min on 16 vCPUs (AMD EPYC)", "notes_on_the_results": {"notes": ["With 4,096 k-points on the coarse mesh in place of 2,744, the bulk and shear moduli are 209 and 50.0 GPa, and single strains' stiffnesses move by up to 1%."]}}, {"method": "PBE0", "program": "our DFT code", "structure_from": "PBE0", "calculation": "small strains in a hybrid", "notes": ["Our DFT code strained the relaxed crystal in PBE0. Its stresses are corrected for a coarse k-mesh by runs of r²SCAN."], "caution": "Some of these results are doubtful; see the notes after them.", "values": {"bulk modulus": 188, "elastic constant C₄₄": 68.5, "elastic constant C₆₆": 68.5}, "vCPU_hours": 1.1, "longest_run": "Our DFT code, PBE0 single point for the elastic constants (2 atoms, 16×16×16 k-mesh): 58 s on 16 vCPUs (AMD EPYC)", "notes_on_the_results": {"notes": ["With 4,096 k-points on the coarse mesh in place of 2,744, the bulk and shear moduli are 189 and 44.1 GPa, and single strains' stiffnesses move by up to 19%."]}}, {"method": "r²SCAN0", "program": "our DFT code", "structure_from": "r²SCAN0", "calculation": "small strains in a hybrid", "notes": ["Our DFT code strained the relaxed crystal in r²SCAN0. Its stresses are corrected for a coarse k-mesh by runs of r²SCAN."], "caution": "Some of these results are doubtful; see the notes after them.", "values": {"bulk modulus": 195, "isotropic shear modulus": 42.6, "isotropic Young's modulus": 119, "isotropic Poisson's ratio": 0.398, "elastic constant C₁₁": 222, "elastic constant C₁₂": 182, "elastic constant C₁₃": 182, "elastic constant C₃₃": 222, "elastic constant C₄₄": 70.1, "elastic constant C₆₆": 70.1}, "vCPU_hours": 2.2, "longest_run": "Our DFT code, r²SCAN0 single point for the elastic constants (2 atoms, 16×16×16 k-mesh): 2.5 min on 16 vCPUs (Intel Xeon)", "notes_on_the_results": {"notes": ["With 4,096 k-points on the coarse mesh in place of 2,744, the bulk and shear moduli are 195 and 43.2 GPa, and single strains' stiffnesses move by up to 11%."]}}, {"method": "r²SCANh", "program": "our DFT code", "structure_from": "r²SCANh", "calculation": "small strains in a hybrid", "notes": ["Our DFT code strained the relaxed crystal in r²SCANh. Its stresses are corrected for a coarse k-mesh by runs of r²SCAN."], "caution": "Some of these results are doubtful; see the notes after them.", "values": {"bulk modulus": 191, "isotropic shear modulus": 39.6, "isotropic Young's modulus": 111, "isotropic Poisson's ratio": 0.403, "elastic constant C₁₁": 215, "elastic constant C₁₂": 179, "elastic constant C₁₃": 179, "elastic constant C₃₃": 215, "elastic constant C₄₄": 66.8, "elastic constant C₆₆": 66.8}, "vCPU_hours": 2.5, "longest_run": "Our DFT code, r²SCANh relaxation in a fixed cell for the elastic constants (2 atoms, 14×14×14 k-mesh, 1 step): 2.7 min on 16 vCPUs (Intel Xeon)", "notes_on_the_results": {"notes": ["With 4,096 k-points on the coarse mesh in place of 2,744, the bulk and shear moduli are 191 and 40.4 GPa, and single strains' stiffnesses move by up to 7%."]}}], "the RPA": [{"method": "RPA", "program": "VASP 6.6.1; our DFT code", "structure_from": "r²SCAN", "calculation": "the RPA on the bulk modulus", "uncertainty_of_the_calculation": {"bulk modulus": 20}, "values": {"bulk modulus": 200}}]}, "without_a_value": [{"methods": ["AFQMC on the volume, on r²SCAN in our DFT code"], "why": "Our set-up doesn't run it: As it's set up here, AFQMC walks closed shells at one k-point, so it takes only an insulator without moments, and this crystal isn't one."}, {"methods": ["quasi-harmonic phonons (functional: r2SCAN), on r²SCAN in our DFT code", "quasi-harmonic phonons (functional: PBEsol), on r²SCAN in our DFT code"], "why": "It ran, and gave no value of this that we count."}, {"methods": ["quasi-harmonic phonons in a learned potential (potential: PET-MAD), on r²SCAN in our DFT code"], "why": "It ran, and gave no value of this that we count. Its report says: Thermal expansion, quasi-harmonic to first order, in the learned potential PET-MAD, which learned r²SCAN: not settled, since on a structure that the potential relaxed and DFT didn't, the crystal's phonons, averaged over its pulls and pushes, have an imaginary mode of 374i cm⁻¹ at q = (0.34, 0.30, 0.02), which has 97% of its kinetic energy on H. It may be unstable, or turn so under a slight strain, but a potential can also invent such a mode."}, {"methods": ["quasi-harmonic phonons in a learned potential (potential: PET-OMAD), on r²SCAN in our DFT code"], "why": "It ran, and gave no value of this that we count. Its report says: Thermal expansion, quasi-harmonic to first order, in the learned potential PET-OMAD, which learned PBEsol: not settled, since on a structure that the potential relaxed and DFT didn't, the crystal's phonons, averaged over its pulls and pushes, have an imaginary mode of 47i cm⁻¹ at q = (0.98, 0.48, 0.02), which has 100% of its kinetic energy on H. It may be unstable, or turn so under a slight strain, but a potential can also invent such a mode."}, {"methods": ["quasi-harmonic phonons in a learned potential (potential: PET-OMat), on r²SCAN in our DFT code"], "why": "It ran, and gave no value of this that we count. Its report says: Thermal expansion, quasi-harmonic to first order, in the learned potential PET-OMat, which learned PBE: not settled, since on a structure that the potential relaxed and DFT didn't, the crystal's phonons, averaged over its pulls and pushes, have an imaginary mode of 489i cm⁻¹ at q = (0.43, 0.02, 0.02), which has 99% of its kinetic energy on H. It may be unstable, or turn so under a slight strain, but a potential can also invent such a mode."}], "notes_on_the_results": {"notes_on_several_methods": [{"methods": ["B3LYP", "HSE06", "HSE06+D3", "HSEsol", "PBE0", "r²SCAN0", "r²SCANh"], "note": "r²SCAN has next to no gap there, so that correction is rough."}]}}